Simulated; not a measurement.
{"formula": "SrLu2S4", "space_group": "Pnma", "property": "elastic stiffness", "method": {"name": "r²SCAN, from the stresses under strains of about 1% with the atoms relaxed, at 0 K", "program": "dft", "known_error": "In our tests of r²SCAN on semiconductors and insulators without moments, the bulk modulus was typically 6% from the measured one (167 crystals), and the shear modulus 4%, mostly too high (57)."}, "notes": ["The constants are the independent ones, in Voigt's notation, with x along a and y in the plane of a and b.", "The first three moduli are a polycrystal's, as Hill's means of Reuss's and Voigt's bounds, and they give the sound speeds and the Debye temperature. The hydrostatic bulk modulus is a single crystal's, in the limit of zero pressure. The minimum conductivity is Cahill's estimate of what vibrations alone would carry in the same solid fully disordered, at high temperature, and isn't the crystal's.", "An elastically stable crystal can still have unstable vibrations.", "The remaining notes are on the crystal's structure and ground state.", "The gap in r²SCAN is typically 20 to 30% too narrow, by our tests."], "structure": {"cell": {"a": 11.923, "b": 3.907, "c": 14.097}, "sites": [["Sr", "4c", 0.2404, 0.25, 0.1637], ["Lu", "4c", 0.0625, 0.25, 0.3894], ["Lu", "4c", 0.0824, 0.25, 0.9006], ["S", "4c", 0.0877, 0.25, 0.5763], ["S", "4c", 0.2951, 0.25, 0.8323], ["S", "4c", 0.374, 0.25, 0.528], ["S", "4c", 0.4733, 0.25, 0.2842]], "relaxed_in": "r²SCAN", "starting_structure": "a calculated one from the Materials Project"}, "values": {"bulk_modulus_GPa": 69.7, "shear_modulus_GPa": 39.4, "young_modulus_GPa": 99.4, "poisson_ratio": 0.26, "elastically_stable": true, "elastic_constants_GPa": {"C11": 111, "C12": 36.1, "C13": 42.9, "C22": 139, "C23": 45.9, "C33": 132, "C44": 46.3, "C55": 31.6, "C66": 35.7}, "density_g_per_cm3": 5.72, "hydrostatic_bulk_modulus_GPa": 69.3, "bulk_modulus_bounds_GPa": [69.3, 70.2], "shear_modulus_bounds_GPa": [38.9, 39.8], "universal_anisotropy_index": 0.14, "bulk_over_shear_modulus": 1.77, "young_moduli_along_x_y_z_GPa": [92.9, 119, 108], "linear_compressibilities_along_x_y_z_per_TPa": [6.06, 4.26, 4.12], "longitudinal_sound_speed_km_per_s": 4.62, "transverse_sound_speed_km_per_s": 2.62, "mean_sound_speed_km_per_s": 2.92, "debye_temperature_K": 303, "minimum_lattice_thermal_conductivity_W_per_m_K": 0.67}, "measured": ["Measured: density 5.84 g/cm³ (CaFe2O4 type, X-ray density)."], "ground_state": {"method": "r²SCAN", "program": "dft", "energy_above_hull_meV_per_atom": 0, "magnetic_order": "none"}, "run_times": {"this_property": ["r²SCAN relaxation in a fixed cell for the elastic constants, 4 runs (28 atoms, 32 k-points): from 40 s (4 steps) to 48 s (5 steps) on 16 vCPUs (AMD EPYC), summing to 2.9 min.", "r²SCAN relaxation in a fixed cell for the elastic constants, 3 runs (28 atoms, 32 k-points): from 36 s (1 step) to 92 s (5 steps) on 4 vCPUs, summing to 3.5 min.", "Together these used 60 vCPU-minutes."]}}